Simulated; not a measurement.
{"material": "amorphous SiO₂/largely crystalline HfO₂ with an oxide layer of 50% C and 50% Ta", "family": "dipole layers between amorphous silica and largely crystalline hafnia", "design": {"dopant": "Ta", "codopant": "C", "share": 50}, "added_cations_1e14_per_cm2": {"C": 3.63, "Ta": 3.63}, "method": "Learned potentials made this structure. NEP89 quenched the two films, and PET-MAD relaxed them, and then, with every mass set to 25 u, melted the middle of the stack at 5000 K, held it at 3200 K for 4.5 ps, cooled it to 1400 K in 9 ps and then to 100 K, and relaxed it. r²SCAN at 500 eV (PAW, Γ point, dipole correction) then relaxed it for up to 12 steps, towards 0.12 eV/Å. Atoms tagged 0 stayed where the potentials put them, and those tagged 2 moved as one body. The undoped stacks' and crystalline oxides' values were calculated beforehand in the DFT code, with the same PAW files. A threshold shift is the vacuum step of a blank, which is the same stack with a layer of HfO₂, less this stack's. In trials with C alone, no chain of bonds joined the silica to the hafnia in 12 of 16 cells. The shift of such a cell is that of two separate faces with the oxide between them, and not of a bonded gate stack. About half of the carbon was free CO₂.", "check_against_measurements": "This method missed its check: for six elements, differences between mean shifts were 0.32 V off, where 0.25 was allowed and predicting no change gives 0.44. That supports a large change's direction, and not its size. The other quantities are unchecked.", "limits": "There is no silicon channel, gate metal or fixed charge, and the layer was put at the interface by hand. The potentials have no explicit long-range electrostatics. PET-MAD's energies favour large dipoles more than r²SCAN's do, so it probably exaggerates differences between layers. The slab's free faces can set its gap. The melt's height is fixed by an assumed volume for each oxide, which the added thickness mostly repeats.", "note": "This is one small glass. Its step scatters from glass to glass by 0.6 to 1.2 V, depending on the layer, so only the mean of many is a prediction. A state's shares are as the DFT code divides it among the atoms, and another division would give other shares.", "zero_of_the_shifts": "The blank only adds HfO₂ to HfO₂, which should shift nothing, yet its vacuum step lies 0.26 ± 0.05 V from that of the stack with no layer, for an unknown cause. So the zero of these shifts is unsure by about that much, and those from the blank were mostly more negative than the measured ones.", "threshold_shift_of_all_cells_V": {"mean": -0.28, "standard_error": 0.088, "cells": 122, "mean_from_the_stack_with_no_layer": -0.017}, "r2SCAN": {"vacuum_step_hafnia_less_silica_eV": -0.516, "slab_gap_eV": 3.742, "highest_filled_state_shares": {"Si": 0.0, "O": 0.94, "Hf": 0.06, "C": 0.0, "Ta": 0.0}, "lowest_empty_state_shares": {"Si": 0.01, "O": 0.37, "Hf": 0.08, "C": 0.0, "Ta": 0.53}, "threshold_shift_V": -1.267, "largest_force_left_eV_per_angstrom": 0.278, "dopants": {"C": {"effective_coordination_number": 2.14, "oxygen_bond_angstrom": 1.187, "share_of_its_oxygens_on_Si": 0.22, "share_of_its_oxygens_on_Hf": 0.0}, "Ta": {"effective_coordination_number": 5.04, "oxygen_bond_angstrom": 1.931, "share_of_its_oxygens_on_Si": 0.11, "share_of_its_oxygens_on_Hf": 0.72}}, "Si_O_Si_bridges": 45, "oxygens_on_one_Si": 6, "O_O_bonds": 0}, "structure_from_the_learned_potentials": {"cell_angstrom": [10.5, 10.5, 30.0], "elements": "Si Si Si O O Si O Si O O O O O Si O Si O Si O O O Si O O Si O O O O O Si Si Si O Si Si O Si O O O O Si O Si O O O O O Si Si O O O Si Si O O O Si O O Si O O O O O O O O O O Hf O Hf Hf Hf O O Hf O O O O O O Hf Hf O Hf Hf O O Hf Hf O O Hf Hf Hf O O O Hf O Hf O Hf Hf O O O O O Hf O O Hf O O O O O O O O O O Hf O O O O O Hf O O Hf O O O Hf O O O O O O O C O C O O C Ta O O O Ta O O O Ta C Ta O O", "tags": "01111111100001010101110111110010001100111110011111000000000100001001011121112222112112211221212212122121211122121112112211112121121122212122222111111111111111111111111111", "positions_angstrom": [[6.223, 4.49, 6.513], [6.095, 4.246, 9.654], [8.577, 2.658, 10.41], [4.226, 4.297, 12.968], [9.456, 7.159, 13.093], [1.346, 5.795, 10.416], [1.121, 4.982, 9.056], [9.449, 7.28, 11.472], [10.335, 6.015, 10.986], [4.187, 0.811, 5.862], [7.568, 8.087, 5.964], [6.368, 3.982, 8.041], [7.666, 4.291, 5.765], [4.932, 8.293, 12.514], [9.73, 7.758, 7.445], [4.702, 2.971, 12.098], [4.166, 2.169, 8.056], [7.258, 1.082, 12.186], [9.373, 4.705, 7.699], [8.618, 1.899, 11.836], [3.639, 1.816, 12.641], [3.798, 0.482, 13.56], [4.89, 8.663, 6.317], [2.53, 0.418, 14.588], [6.387, 9.961, 14.512], [5.908, 5.832, 9.919], [8.029, 7.324, 10.666], [6.992, 0.158, 10.836], [3.679, 10.112, 8.156], [10.27, 10.38, 7.173], [7.514, 0.217, 9.268], [9.988, 9.17, 8.187], [6.169, 7.696, 6.773], [6.127, 0.39, 8.338], [6.52, 7.331, 9.971], [3.186, 5.565, 12.736], [9.416, 6.224, 5.416], [9.2, 7.764, 5.91], [9.966, 3.378, 10.138], [2.39, 5.065, 11.406], [3.945, 9.583, 12.727], [10.391, 8.61, 11.14], [1.302, 8.706, 10.32], [8.571, 9.499, 8.864], [10.389, 3.931, 8.712], [5.61, 8.207, 11.022], [8.333, 1.613, 9.182], [7.452, 3.798, 10.4], [2.036, 7.279, 10.324], [7.471, 0.155, 13.484], [9.216, 4.729, 6.069], [3.746, 9.859, 6.536], [6.428, 7.874, 8.396], [5.076, 3.48, 5.907], [2.205, 9.547, 5.995], [0.645, 10.102, 5.84], [0.906, 2.618, 6.17], [0.977, 9.071, 8.807], [0.717, 1.18, 5.368], [4.909, 3.456, 10.517], [3.995, 2.358, 6.436], [5.842, 6.102, 6.475], [2.51, 2.918, 6.044], [4.596, 0.791, 8.819], [4.037, 0.688, 10.353], [0.59, 2.769, 7.79], [10.373, 3.712, 5.493], [2.323, 9.847, 10.871], [10.183, 8.895, 5.144], [5.996, 8.534, 13.758], [6.115, 2.214, 12.438], [4.13, 6.898, 12.694], [9.791, 4.538, 23.033], [1.306, 10.026, 17.4], [9.011, 5.852, 17.426], [0.971, 8.334, 20.957], [1.042, 0.403, 23.326], [6.291, 8.312, 24.423], [2.787, 3.065, 24.426], [6.291, 9.785, 23.034], [4.701, 3.048, 20.572], [9.646, 2.003, 20.808], [6.29, 1.813, 22.841], [9.933, 1.52, 18.839], [5.695, 8.311, 19.578], [4.539, 1.768, 24.798], [1.041, 1.773, 24.799], [4.678, 0.523, 21.123], [6.513, 1.828, 20.663], [9.79, 3.067, 24.426], [2.792, 9.788, 23.04], [7.749, 9.024, 18.968], [6.288, 3.064, 24.425], [0.307, 3.979, 17.83], [1.041, 7.021, 24.799], [9.794, 8.316, 24.428], [4.502, 9.955, 19.378], [2.791, 1.816, 22.84], [7.862, 7.364, 17.917], [4.54, 0.402, 23.325], [4.538, 5.65, 23.319], [0.444, 7.141, 14.394], [6.294, 7.062, 22.836], [4.444, 6.166, 21.218], [8.036, 1.769, 24.797], [1.133, 9.861, 19.566], [6.565, 0.2, 19.003], [2.826, 2.173, 20.678], [8.041, 7.019, 24.792], [1.04, 5.655, 23.323], [6.336, 6.645, 20.588], [1.037, 4.216, 24.852], [6.298, 2.479, 18.731], [0.309, 9.115, 14.82], [10.183, 6.342, 15.932], [4.539, 4.21, 24.847], [9.704, 7.278, 20.746], [1.064, 5.782, 21.166], [9.797, 1.818, 22.842], [2.791, 8.314, 24.426], [2.921, 8.719, 19.521], [7.978, 1.472, 16.898], [4.526, 0.095, 17.501], [9.764, 9.043, 19.217], [8.039, 4.211, 24.848], [8.129, 5.855, 21.237], [9.793, 9.788, 23.039], [7.24, 6.055, 15.471], [8.129, 0.598, 21.201], [6.29, 4.535, 23.034], [2.663, 7.097, 20.711], [8.374, 4.017, 17.112], [4.542, 7.017, 24.792], [2.789, 7.065, 22.839], [9.801, 7.067, 22.84], [0.907, 0.624, 21.16], [8.039, 5.65, 23.321], [10.061, 6.028, 19.138], [2.787, 4.538, 23.037], [8.04, 0.4, 23.326], [4.543, 9.458, 24.85], [8.039, 9.46, 24.851], [1.043, 9.464, 24.856], [4.862, 3.858, 18.618], [1.902, 1.44, 10.174], [4.597, 7.6, 16.877], [7.117, 5.188, 13.328], [2.43, 3.369, 15.398], [5.951, 5.378, 19.08], [3.628, 4.929, 16.622], [2.391, 6.075, 19.004], [3.563, 7.707, 16.392], [2.741, 0.756, 19.364], [7.18, 5.619, 14.394], [5.061, 2.728, 16.741], [6.747, 9.984, 16.059], [3.05, 4.12, 16.004], [1.059, 0.056, 15.7], [0.924, 3.211, 20.666], [7.898, 8.216, 20.734], [8.057, 3.102, 20.665], [1.178, 4.683, 19.369], [2.808, 3.572, 19.062], [5.112, 0.518, 14.5], [0.04, 1.634, 15.87], [6.027, 1.191, 17.174], [2.661, 0.562, 10.426], [9.486, 2.466, 17.273], [2.523, 7.837, 15.878], [1.991, 5.989, 13.784]]}, "structure_after_r2SCAN": {"cell_angstrom": [10.5, 10.5, 30.0], "elements": "Si Si Si O O Si O Si O O O O O Si O Si O Si O O O Si O O Si O O O O O Si Si Si O Si Si O Si O O O O Si O Si O O O O O Si Si O O O Si Si O O O Si O O Si O O O O O O O O O O Hf O Hf Hf Hf O O Hf O O O O O O Hf Hf O Hf Hf O O Hf Hf O O Hf Hf Hf O O O Hf O Hf O Hf Hf O O O O O Hf O O Hf O O O O O O O O O O Hf O O O O O Hf O O Hf O O O Hf O O O O O O O C O C O O C Ta O O O Ta O O O Ta C Ta O O", "tags": "01111111100001010101110111110010001100111110011111000000000100001001011121112222112112211221212212122121211122121112112211112121121122212122222111111111111111111111111111", "positions_angstrom": [[6.223, 4.49, 6.513], [6.167, 4.167, 9.662], [8.652, 2.608, 10.397], [4.317, 4.122, 12.892], [9.34, 6.971, 13.0], [1.472, 5.751, 10.334], [1.12, 5.005, 8.962], [9.489, 7.132, 11.402], [10.513, 5.91, 11.052], [4.187, 0.811, 5.862], [7.568, 8.087, 5.964], [6.368, 3.982, 8.041], [7.666, 4.291, 5.765], [5.059, 8.096, 12.428], [9.73, 7.758, 7.445], [4.884, 2.789, 12.118], [4.166, 2.169, 8.056], [7.415, 0.958, 12.174], [9.373, 4.705, 7.699], [8.754, 1.792, 11.785], [3.892, 1.602, 12.693], [4.057, 0.255, 13.592], [4.89, 8.663, 6.317], [2.808, 0.165, 14.605], [6.7, 9.592, 14.363], [5.923, 5.744, 9.91], [8.127, 7.143, 10.504], [7.014, 0.142, 10.797], [3.679, 10.112, 8.156], [10.27, 10.38, 7.173], [7.519, 0.218, 9.242], [9.988, 9.17, 8.187], [6.169, 7.696, 6.773], [6.127, 0.39, 8.338], [6.586, 7.223, 9.906], [3.304, 5.384, 12.582], [9.416, 6.224, 5.416], [9.2, 7.764, 5.91], [10.035, 3.345, 10.138], [2.618, 4.973, 11.161], [4.134, 9.407, 12.683], [10.404, 8.485, 11.107], [1.32, 8.669, 10.312], [8.571, 9.499, 8.864], [10.389, 3.931, 8.712], [5.711, 8.111, 10.943], [8.353, 1.607, 9.145], [7.555, 3.779, 10.388], [2.097, 7.262, 10.264], [7.7, -0.124, 13.322], [9.216, 4.729, 6.069], [3.746, 9.859, 6.536], [6.428, 7.874, 8.396], [5.076, 3.48, 5.907], [2.205, 9.547, 5.995], [0.645, 10.102, 5.84], [0.906, 2.618, 6.17], [0.977, 9.071, 8.807], [0.717, 1.18, 5.368], [5.073, 3.255, 10.521], [3.995, 2.358, 6.436], [5.842, 6.102, 6.475], [2.51, 2.918, 6.044], [4.596, 0.791, 8.819], [4.044, 0.631, 10.348], [0.59, 2.769, 7.79], [10.373, 3.712, 5.493], [2.321, 9.808, 10.915], [10.183, 8.895, 5.144], [6.206, 8.228, 13.588], [6.325, 2.124, 12.519], [4.229, 6.724, 12.598], [9.87, 3.68, 22.495], [1.194, 9.457, 17.056], [8.917, 5.524, 17.124], [1.093, 7.455, 20.452], [1.121, -0.455, 22.788], [6.37, 7.454, 23.885], [2.866, 2.207, 23.887], [6.37, 8.928, 22.496], [4.757, 2.344, 20.093], [9.695, 1.272, 20.288], [6.37, 0.955, 22.302], [9.404, 0.949, 18.274], [5.858, 7.848, 19.415], [4.618, 0.911, 24.26], [1.12, 0.916, 24.26], [4.697, -0.17, 20.616], [6.5, 1.206, 20.173], [9.87, 2.209, 23.888], [2.871, 8.93, 22.502], [7.848, 8.684, 19.135], [6.367, 2.206, 23.887], [0.415, 3.095, 17.322], [1.12, 6.164, 24.261], [9.873, 7.458, 23.889], [4.557, 9.282, 18.849], [2.87, 0.958, 22.302], [7.905, 6.723, 18.312], [4.62, -0.456, 22.787], [4.618, 4.792, 22.781], [0.462, 6.811, 14.15], [6.373, 6.204, 22.298], [4.574, 5.367, 20.659], [8.116, 0.911, 24.258], [1.265, 9.007, 19.14], [6.542, -0.279, 18.581], [2.886, 1.393, 20.183], [8.121, 6.161, 24.254], [1.119, 4.797, 22.784], [6.489, 6.0, 20.036], [1.116, 3.358, 24.314], [6.478, 2.036, 18.249], [0.634, 8.781, 14.302], [10.186, 6.184, 15.748], [4.618, 3.352, 24.308], [9.729, 6.523, 20.246], [1.209, 4.905, 20.629], [9.876, 0.96, 22.304], [2.871, 7.456, 23.887], [3.078, 7.913, 19.008], [7.752, 1.339, 15.918], [4.644, -0.543, 16.986], [9.838, 8.383, 18.873], [8.118, 3.353, 24.31], [8.216, 5.082, 20.646], [9.872, 8.93, 22.5], [7.35, 6.016, 15.326], [8.172, -0.243, 20.575], [6.369, 3.678, 22.495], [2.792, 6.25, 20.168], [8.466, 3.69, 16.729], [4.621, 6.159, 24.254], [2.869, 6.207, 22.3], [9.881, 6.21, 22.301], [0.954, -0.168, 20.625], [8.119, 4.792, 22.783], [10.218, 5.301, 18.589], [2.867, 3.68, 22.499], [8.12, -0.458, 22.787], [4.622, 8.601, 24.312], [8.118, 8.602, 24.313], [1.122, 8.606, 24.317], [4.874, 3.278, 18.184], [1.922, 1.412, 10.24], [4.819, 7.009, 16.567], [6.973, 5.248, 13.168], [2.268, 2.982, 14.914], [5.959, 4.838, 18.472], [3.65, 4.464, 16.044], [2.515, 5.258, 18.445], [3.761, 7.204, 16.152], [2.8, -0.019, 18.873], [7.168, 5.643, 14.233], [4.89, 2.142, 16.434], [7.073, 9.431, 15.882], [2.963, 3.706, 15.477], [1.177, -0.333, 15.405], [0.932, 2.382, 20.087], [8.079, 7.595, 20.728], [8.109, 2.336, 20.449], [1.242, 3.901, 18.822], [2.866, 2.786, 18.602], [5.44, 0.207, 14.463], [-0.021, 1.086, 15.428], [6.08, 0.709, 16.768], [2.675, 0.52, 10.464], [9.323, 1.98, 16.74], [2.697, 7.41, 15.718], [2.046, 5.71, 13.563]]}, "run_times": ["melt and quench of 2 cells with the learned potential PET-MAD, 64 runs (170 atoms): 2,721 to 7,234 s each on 4 vCPUs (AMD EPYC, Intel Xeon).", "r²SCAN relaxation, 125 runs (170 atoms): 143 to 1,451 s each on 16 vCPUs (AMD EPYC, Intel Xeon).", "HSE06 single point, 4 runs (170 atoms): 526 to 774 s each on 16 vCPUs (AMD EPYC, Intel Xeon)."]}